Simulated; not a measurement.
{"formula": "YPt4", "space_group": "Imma", "property": "optical response and colour of a metal", "method": {"name": "r²SCAN", "program": "dft", "known_error": "In our tests on 21 metals, its reflectance near 633 nm missed the measured one by 4 percentage points in the median, but by 19 to 28 in copper, TiN and AuAl₂, and in an earlier test by 38 in VN."}, "notes": ["The spectrum is that of independent particles, without local fields or spin–orbit coupling. The free electrons' damping isn't calculated, but taken as 0.1 eV. The transitions between bands are smeared by 0.1 eV, and their lifetimes, which would smooth peaks and dips, are left out.", "A reflectance is a flat surface's at normal incidence, and the colour is that of its mirror reflection in daylight. They and ε are means over polarisations. The film is free-standing and has that mean ε, and the sunlight is AM1.5G. The sphere is far smaller than the wavelength, and a value for a range is a mean over photon energy.", "The lowest plasmon is taken as the first energy at which ε₁ rises through zero with an ε₂ under 2, or under 5 if that zero is sharp. The strongest peak of energy loss can lie far higher. Over 8 eV ε₁ often grazes zero, so the plasmon can be many eV wide, and another zero could have counted. Its energy hasn't been tested against measurement."], "caution": "The crystal's structure or ground state is in some doubt; see the notes after the results.", "structure": {"cell": {"a": 4.283, "b": 5.756, "c": 13.907}, "sites": [["Y", "4e", 0, 0.25, 0.3931], ["Pt", "4a", 0, 0, 0], ["Pt", "4e", 0, 0.25, 0.6075], ["Pt", "8h", 0, 0.0169, 0.8055]], "relaxed_in": "r²SCAN", "starting_structure": "a calculated one from the Alexandria database"}, "values": {"unscreened_plasma_energy_of_free_electrons_eV": 4.3, "least_unscreened_plasma_energy_over_polarisations_eV": 2.82, "polarisation_of_plasmon_and_onset": "along b", "lowest_plasmon_eV": 12.1, "interband_onset_eV": null, "reflectance_percent": {"450 nm": 57, "550 nm": 59, "633 nm": 62, "650 nm": 62}, "permittivity_at_633_nm": {"ε1": -5.6, "ε2": 26}, "interband_ε2": {"0.5 eV": 58, "0.75 eV": 51, "1 eV": 47, "1.25 eV": 37, "1.5 eV": 36, "2 eV": 24, "3 eV": 15, "5 eV": 8.1}, "plasmonic_quality_−ε1/ε2_at_633_nm": 0.22, "colour_CIELAB": {"L*": 81, "a*": 1, "b*": 2, "C*": 3}, "sunlight_absorbed_by_an_opaque_piece_percent": 37, "daylight_through_a_10_nm_film_percent": 19, "width_of_hyperbolic_range_eV": 0.0, "absorption_of_a_small_sphere_in_water_um2_per_um3": {"400 to 700 nm": 14, "700 to 1350 nm": 4.1}, "mean_interband_ε2_from_800_to_2500_nm": 45}, "ground_state": {"method": "r²SCAN", "program": "dft", "energy_above_hull_meV_per_atom": 37, "magnetic_order": "none"}, "notes_on_the_results": {"notes": ["The free electrons' plasma energy is 4.30 eV (4.3 along a, 5.4 along b and 2.8 along c). The plasmon is given for light polarised along b, where the crystal conducts best. That polarisation's ε₁ first rises through zero at 1.82 eV, but with an ε₂ of 23 that is too damped to count as a plasmon. The lowest zero that is sharp, or has little loss, is the plasmon at 12.10 eV.", "For light polarised along b, the ε₂ of the transitions between bands is already over 1 at 0.3 eV, the lowest energy that is looked at, so no onset is given. A clear window, in which it stays under 1 just above the plasmon, is looked for only where the plasmon lies under 5 eV.", "At 633 nm, by axis, ε is −9.7 + 25i along a, 1.0 + 23i along b and −8.2 + 29i along c. Depending on the polarisation, it reflects 65% along a, 55% along b and 65% along c, a contrast of 10 points.", "The absorption of a small sphere of it in water has no strong, clear peak between 0.5 and 5 eV, but rises to 64 μm² per μm³ by 5 eV. The sphere's plasmon needs ε₁ near −3.5 and a small ε₂.", "From 0.45 eV to 0.97 eV, ε₁ is negative for one polarisation and positive for another, and that is the widest of several such stretches. But to count as hyperbolic it has to be larger in size than ε₂ in both, and no such range is 0.05 eV wide. Within that stretch it comes nearest at 0.76 eV, where ε is −10 + 61i along a, −33 + 36i along b and 26 + 70i along c.", "The remaining notes are on the crystal's structure and ground state.", "Another structure of this formula, one built by analogy in space group C2/m, lies 35 meV per atom below the crystal."]}, "run_times": {"this_property": ["r²SCAN single point with independent-particle optics (10 atoms, 432 k-points, 186 bands, k·p interpolation between the k-points): 4.0 min on 4 vCPUs (Intel Xeon 6975P-C)."]}}